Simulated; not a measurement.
{"formula": "SrCoF5", "space_group": "C2/c", "property": "Bader charges", "method": {"name": "r²SCAN+U (U = 2.3 eV on Co), with Bader's analysis of the density", "program": "our DFT code", "known_error": "In our tests on over 100 crystals, our DFT code's and VASP's mean charges of an element differed by 0.01 e in the median, and by about 0.3 e at most, in perchlorates, where our DFT code's match a calculation with all the electrons."}, "notes": ["Sites are numbered by element in the order of the structure's list, and are given only where an element's atoms differ by 0.05 e or more.", "A Bader charge is not an oxidation state: in a salt it's usually smaller, and in an alloy it also counts how the atoms share the space.", "Our own script averages the atoms' charges, and gives any maximum of the density on a bond between two like atoms of a non-metal or metalloid to those atoms.", "The remaining notes are on the crystal's structure and ground state.", "In our tests on five chlorides and bromides, the gap in r²SCAN with a U was up to 1.5 eV too narrow. We have tested no fluoride, whose gap may be several eV too narrow.", "r²SCAN+U can choose the wrong magnetic order, or give one to a crystal that really has none."], "caution": "The crystal's structure or ground state is in some doubt; see the notes after the results.", "structure": {"cell": {"a": 9.311, "b": 6.69, "c": 7.828, "beta": 114.82}, "sites": [["Sr", "4e", 0, 0.4514, 0.25], ["Co", "4a", 0, 0, 0], ["F", "4e", 0, 0.0664, 0.25], ["F", "8f", 0.0124, 0.2887, 0.9728], ["F", "8f", 0.2151, 0.0189, 0.6098]], "relaxed_in": "r²SCAN+U (U = 2.3 eV on Co)", "starting_structure": "a calculated one from the Alexandria database"}, "values": {"mean_charges_e": {"Sr": 1.75, "Co": 2.01, "F": -0.75}, "charges_of_unlike_sites_e": {"F1": -0.76, "F2": -0.79, "F3": -0.71}, "mean_basin_volumes_Å3": {"Sr": 17.0, "Co": 7.3, "F": 16.5}}, "ground_state": {"method": "r²SCAN+U", "program": "our DFT code", "energy_above_hull_meV_per_atom": 0, "magnetic_order": "antiferromagnetic"}, "notes_on_the_results": {"notes": ["The basins leave out 3% of the cell, where the density is under 0.001 electrons per bohr³.", "The remaining notes are on the crystal's structure and ground state.", "Learned potentials relaxed some other structures of this formula and put them higher, and DFT didn't calculate them, so one may still be lower."]}, "run_times": {"this_property": ["Our DFT code, r²SCAN+U single point with Bader charges (14 atoms, 192 k-points, spin-polarised): 41 s on 16 vCPUs (AMD EPYC)."]}}